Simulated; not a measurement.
{"material": "amorphous Al₇₄Na₂₁Si₅ oxide", "family": "silicate glasses and oxynitrides", "design": {"base": "Al", "second": "Si", "second_percent": 5, "third": "Na", "third_percent": 21, "fourth": null, "fourth_percent": 0, "nitrogen": 0}, "nominal_atomic_percent": {"Al": 31.97, "Na": 9.07, "O": 56.8, "Si": 2.16}, "method": "One cell of this glass, which learned potentials quenched from the melt and DFT then relaxed. One cell's values scatter about the glass's. Springs kept the hot anions from pairing. So fast a quench leaves more disorder than a real glass has, and the composition may really crystallise or unmix. VASP then calculated the cells in r²SCAN+rVV10 at one k-point, without spin. A cell counts as relaxed if no force is over 0.15 eV/Å. A learned potential proposes how the ions follow a strain or a field, and directions in which it slides are pinned. That can leave one cell's modulus a fifth too high. The moduli are Voigt's averages, an upper bound. Neighbours are counted within 1.32 times the cation's usual distance to its three nearest anions, and their means are over the cations. The mean bond length averages each kind of bond's median. The formation energy is from the elements' crystals and molecules, whose runs had their own cutoff and k-meshes, with no correction. The electrons' responses are plain r²SCAN's. The spectrum is of independent electrons on a finer mesh, with the empty bands raised by HSE06's shift. Tauc's line is fitted where α is 30,000 to 200,000 per cm, and no gap is given where it ends well below the cells' lowest transitions. The index is at 633 nm, from ε∞ in a finite field, with that spectrum's dispersion.", "check_against_measurements": {"summary": "Against measurements on dense films and bulk glasses of oxides and oxynitrides, this method's mean error, and its root-mean-square error in a change, were: density 1% low and 5% (45 cases); Young's modulus 18% low and 21% (29 cases); index 1% high and 3% (34 cases); dielectric constant κ 3% low and 37% (76 cases); Tauc gap 13% low and 23% (31 cases, and 1 with no value). Over amorphous materials of all sorts, they were 1% high and 2% for 50 bond lengths, and 1% high and 13% for 53 coordination numbers. No formation energy or thermal conductivity was compared.", "properties": {"density": {"bar": "met", "least_change_taken_as_resolved": "12%"}, "Young's modulus": {"bar": "missed, with an error in a change of 21% (23% among films), against a bar of 11% and 64% for predicting no change", "least_change_taken_as_resolved": "26%"}, "refractive index": {"bar": "missed, with an error in a change of 4.1% among films, against a bar of 3.5% and 19% for predicting no change", "least_change_taken_as_resolved": "7%"}, "dielectric constant κ": {"bar": "missed, with an error in a change of 37% (45% among films), against a bar of 15% and 90% for predicting no change", "least_change_taken_as_resolved": "57%"}, "Tauc gap": {"bar": "missed, with an error in a change of 23%, against a bar of 9% and 39% for predicting no change", "least_change_taken_as_resolved": "26%"}, "mean bond length": {"bar": "missed, with an error in a change of 2.7% among films, against a bar of 2% and 22% for predicting no change", "least_change_taken_as_resolved": "4%"}, "mean coordination number": {"bar": "missed, with an error in a change of 13% (15% among films), against a bar of 10% and 69% for predicting no change", "least_change_taken_as_resolved": "17%"}}}, "atoms_in_the_cell": {"Al": 31, "Na": 9, "O": 55, "Si": 2}, "density_g_per_cm3": 2.759, "youngs_modulus_gpa": 105.221, "mean_coordination": 4.429, "mean_bond_length_angstrom": 1.944, "formation_energy_ev_per_atom": -3.05, "static_dielectric_constant": 6.812, "refractive_index": 1.593, "tauc_gap_ev": 5.496, "bulk_modulus_gpa": 78.715, "shear_modulus_gpa": 41.192, "electronic_dielectric_constant": 2.501, "hse06_gap_between_levels_at_gamma_ev": 5.18, "failures": [], "structure_from_the_learned_potential": {"cubic_cell_side_angstrom": 10.604, "positions_angstrom": {"Al": [[3.394, 7.797, 6.596], [9.984, 9.017, 3.166], [9.145, 9.824, 6.336], [2.667, 4.826, 5.756], [8.98, 3.267, 2.579], [2.283, 9.853, 4.21], [3.083, 9.853, 10.022], [7.2, 9.846, 1.709], [9.424, 5.888, 3.465], [1.727, 2.888, 8.012], [1.622, 4.776, 2.773], [3.268, 7.068, 9.745], [6.148, 5.543, 10.418], [6.978, 3.142, 8.732], [8.552, 6.741, 6.253], [5.649, 5.87, 5.723], [4.59, 3.083, 6.979], [4.035, 0.229, 1.985], [6.508, 1.056, 6.157], [1.802, 8.277, 1.946], [8.418, 7.32, 9.012], [7.943, 1.732, 0.519], [1.479, 4.623, 0.038], [8.491, 0.624, 4.259], [5.868, 8.479, 9.998], [9.324, 6.677, 0.661], [9.843, 9.755, 0.159], [9.757, 3.798, 9.893], [5.98, 1.909, 3.042], [6.353, 8.696, 6.984], [3.235, 2.264, 4.197]], "Na": [[3.484, 7.212, 3.919], [0.428, 1.939, 5.288], [3.6, 0.294, 7.093], [1.014, 6.07, 8.014], [4.999, 7.332, 1.894], [8.445, 3.537, 6.245], [1.124, 1.664, 0.863], [4.463, 2.389, 10.264], [0.713, 7.964, 5.805]], "O": [[2.514, 3.987, 4.161], [5.801, 3.569, 3.733], [7.856, 6.176, 10.315], [7.965, 8.468, 6.226], [4.719, 9.628, 9.562], [10.39, 9.596, 7.5], [5.75, 10.267, 6.8], [5.879, 5.185, 1.507], [5.171, 7.486, 6.381], [9.901, 10.012, 4.759], [0.795, 1.486, 7.457], [1.497, 4.081, 6.771], [3.086, 0.545, 0.581], [2.934, 9.197, 5.668], [5.807, 0.241, 1.97], [8.316, 9.804, 3.047], [9.491, 8.113, 10.197], [3.448, 2.631, 8.227], [1.096, 8.611, 3.658], [7.403, 2.362, 2.065], [1.94, 3.748, 1.425], [8.365, 0.016, 0.596], [2.893, 7.695, 8.202], [9.371, 2.858, 0.758], [10.372, 5.348, 0.09], [7.277, 5.582, 6.17], [9.339, 2.113, 3.848], [5.006, 6.906, 10.153], [2.532, 5.549, 9.75], [2.045, 0.962, 4.138], [6.658, 8.431, 0.935], [7.991, 4.863, 3.065], [10.536, 0.355, 9.748], [2.498, 6.536, 5.723], [5.86, 4.372, 9.215], [6.72, 1.071, 4.403], [10.443, 4.534, 3.016], [8.303, 0.743, 6.214], [4.404, 4.716, 6.283], [6.796, 1.897, 9.893], [9.459, 7.233, 2.326], [9.687, 6.605, 4.978], [6.967, 8.234, 8.617], [0.251, 9.388, 1.554], [8.652, 3.623, 8.607], [2.019, 6.475, 2.324], [4.168, 2.033, 5.649], [0.845, 3.386, 9.489], [5.637, 6.137, 3.933], [3.303, 9.348, 2.739], [4.184, 1.794, 2.811], [2.589, 8.311, 0.287], [9.386, 6.67, 7.767], [6.319, 2.577, 7.135], [2.138, 10.248, 8.641]], "Si": [[0.651, 0.116, 8.312], [6.29, 4.903, 3.038]]}}, "structure_relaxed_by_dft": {"cubic_cell_side_angstrom": 10.602, "positions_angstrom": {"Al": [[3.397, 7.809, 6.593], [9.981, 9.006, 3.165], [9.154, 9.813, 6.341], [2.671, 4.834, 5.752], [8.974, 3.266, 2.577], [2.264, 9.864, 4.202], [3.087, 9.859, 10.024], [7.193, 9.838, 1.719], [9.426, 5.886, 3.459], [1.733, 2.892, 8.013], [1.627, 4.782, 2.77], [3.269, 7.066, 9.743], [6.144, 5.528, 10.409], [6.979, 3.131, 8.713], [8.558, 6.731, 6.248], [5.647, 5.867, 5.714], [4.582, 3.082, 6.977], [4.035, 0.239, 1.99], [6.529, 1.041, 6.169], [1.798, 8.283, 1.941], [8.417, 7.309, 9.009], [7.93, 1.731, 0.521], [1.48, 4.616, 0.038], [8.497, 0.618, 4.264], [5.869, 8.467, 10.009], [9.323, 6.671, 0.659], [9.835, 9.757, 0.16], [9.755, 3.787, 9.878], [5.98, 1.907, 3.056], [6.354, 8.685, 6.986], [3.209, 2.275, 4.186]], "Na": [[3.479, 7.265, 3.923], [0.423, 1.966, 5.294], [3.598, 0.3, 7.082], [1.017, 6.076, 8.012], [4.987, 7.283, 1.894], [8.412, 3.528, 6.202], [1.125, 1.662, 0.882], [4.468, 2.38, 10.27], [0.723, 7.97, 5.798]], "O": [[2.509, 3.998, 4.159], [5.815, 3.563, 3.752], [7.852, 6.165, 10.315], [7.968, 8.462, 6.229], [4.724, 9.62, 9.579], [10.408, 9.59, 7.495], [5.75, 10.257, 6.798], [5.871, 5.153, 1.497], [5.171, 7.486, 6.37], [9.906, 9.995, 4.762], [0.802, 1.492, 7.452], [1.508, 4.094, 6.781], [3.087, 0.556, 0.584], [2.921, 9.205, 5.66], [5.806, 0.24, 1.992], [8.316, 9.802, 3.054], [9.476, 8.114, 10.197], [3.452, 2.627, 8.236], [1.096, 8.607, 3.653], [7.395, 2.36, 2.068], [1.954, 3.749, 1.427], [8.356, 0.017, 0.605], [2.909, 7.702, 8.201], [9.359, 2.86, 0.753], [10.368, 5.34, 0.081], [7.279, 5.576, 6.156], [9.326, 2.12, 3.857], [5.004, 6.895, 10.157], [2.524, 5.553, 9.745], [2.016, 0.974, 4.113], [6.655, 8.417, 0.95], [7.99, 4.868, 3.053], [10.529, 0.361, 9.745], [2.511, 6.544, 5.721], [5.866, 4.365, 9.192], [6.722, 1.065, 4.416], [10.442, 4.53, 3.002], [8.316, 0.737, 6.221], [4.407, 4.717, 6.281], [6.79, 1.892, 9.883], [9.459, 7.236, 2.324], [9.694, 6.609, 4.97], [6.958, 8.217, 8.62], [0.251, 9.391, 1.552], [8.657, 3.594, 8.582], [2.023, 6.482, 2.324], [4.11, 2.053, 5.651], [0.849, 3.376, 9.491], [5.631, 6.135, 3.924], [3.289, 9.361, 2.735], [4.186, 1.804, 2.819], [2.587, 8.313, 0.285], [9.389, 6.665, 7.765], [6.308, 2.562, 7.124], [2.149, 10.258, 8.642]], "Si": [[0.658, 0.122, 8.312], [6.289, 4.895, 3.034]]}}, "run_times": ["melt and quench on the learned potential PET-MAD-S 1.6 (with VASP's single points, to correct its pressure), 6 runs (97 to 102 atoms): 4,589 to 6,753 s each on 4 vCPUs (AMD EPYC).", "r²SCAN+rVV10 relaxation in VASP, 6 runs (97 to 102 atoms): 401 to 822 s each on 16 vCPUs (AMD EPYC, Intel Xeon).", "r²SCAN response to a field in VASP, 4 runs (97 to 102 atoms): 652 to 1,059 s each on 16 vCPUs (AMD EPYC, Intel Xeon).", "r²SCAN+rVV10 force constants in VASP, 4 runs (97 to 102 atoms): 741 to 911 s each on 16 vCPUs (Intel Xeon).", "r²SCAN+rVV10 elastic constants in VASP, 6 runs (97 to 102 atoms): 1,279 to 2,469 s each on 16 vCPUs (AMD EPYC, Intel Xeon).", "HSE06 levels in VASP, 4 runs (97 to 102 atoms): 69 to 149 s each on 16 vCPUs (AMD EPYC, Intel Xeon).", "r²SCAN optical spectrum in VASP, 4 runs (97 to 102 atoms): 372 to 538 s each on 16 vCPUs (AMD EPYC, Intel Xeon)."]}